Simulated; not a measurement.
{"series": "A film of a tetragonal (P4mm) perovskite-type crystal (001), 17 cation planes thick, ending in AO, at the polar bulk's lattice, between TiN(001) electrodes", "what_changes": "the film", "about": "These values are gathered from the members' own records, and the series may have further members that aren't given here. A pair of members is compared in the methods that have both. The methods disagree on it if two put it in opposite orders, each by more than any stated margin, and it's otherwise too close to tell if one is within that margin. Signs are counted likewise. A percentage is null where the mean size is within the margin. Agreement between methods doesn't show that they're right.", "quantities": [{"quantity": "the electron barrier at the top electrode, with the polarisation pointing towards it, with HSE06's band edges, in eV", "methods_and_checks": ["Each is a shorted, periodic stack at 0 K, relaxed in r²SCAN+rVV10 in VASP from one domain, with interfaces that the learned potential PET-MAD proposed. The other methods are single points on that structure. The electrodes are strained onto the film, by amounts and in cells that can differ between members. An alloy is one ordered arrangement. A stack with an electrode of pure Fe, Co or Ni has collinear spin, and any other has no spin, even if it's magnetic. A barrier is the distance from the Fermi level to the film's band edge, extrapolated to its outermost cations along the straight line of the electrostatic potential at its middle's atoms, whose slope is the field. In a polar (001) fluorite that line is fitted with a tail from each face, which falls to 31% a plane, so its field is the one that the middle would have without the faces' distortions. The values with HSE06's edges are r²SCAN+rVV10's, moved by HSE06's shift of the edge in the film's bulk, so for one bulk their changes are r²SCAN+rVV10's own. These ideal interfaces miss our marks against measured ones, which are rough, oxidised and full of defects. Our 52 barriers with HSE06's edges are a mean of 0.6 eV (28%) off, counting three that we couldn't calculate as wholly wrong, and their changes between electrodes 0.47 eV (94%), with 71% of signs right. In GaN the Fermi level always came out too near the valence band, by up to 1.2 eV. In our own tests, HSE06 in the whole stack differed from its edges alone by a mean of 0.15 eV, and by up to 0.7 (25%). An electrode twice as thick moved two stacks' barriers by up to 0.07 eV (3%), and Quantum ESPRESSO matched VASP's PBEsol barriers to a mean of 0.01 eV (under 1%). Faces of nearly the same energy can have very different barriers, and the search can miss a lower one. Between HfO₂, Hf₀.₅Zr₀.₅O₂ and ZrO₂ on one electrode, beyond the usual shift between those films, 30% of the barriers differed by over 0.25 eV (14% of their mean), and the worst by 2.5 eV, which can reverse the change on switching. So such a difference may come from the face that was found, and not from the film or electrode."]}, {"quantity": "the electron barrier at the top electrode, with the polarisation pointing towards it, in eV", "methods_and_checks": ["Each is a shorted, periodic stack at 0 K, relaxed in r²SCAN+rVV10 in VASP from one domain, with interfaces that the learned potential PET-MAD proposed. The other methods are single points on that structure. The electrodes are strained onto the film, by amounts and in cells that can differ between members. An alloy is one ordered arrangement. A stack with an electrode of pure Fe, Co or Ni has collinear spin, and any other has no spin, even if it's magnetic. A barrier is the distance from the Fermi level to the film's band edge, extrapolated to its outermost cations along the straight line of the electrostatic potential at its middle's atoms, whose slope is the field. In a polar (001) fluorite that line is fitted with a tail from each face, which falls to 31% a plane, so its field is the one that the middle would have without the faces' distortions. These ideal interfaces miss our marks against measured ones, which are rough, oxidised and full of defects. Our 52 barriers with HSE06's edges are a mean of 0.6 eV (28%) off, counting three that we couldn't calculate as wholly wrong, and their changes between electrodes 0.47 eV (94%), with 71% of signs right. In GaN the Fermi level always came out too near the valence band, by up to 1.2 eV. In our own tests, HSE06 in the whole stack differed from its edges alone by a mean of 0.15 eV, and by up to 0.7 (25%). An electrode twice as thick moved two stacks' barriers by up to 0.07 eV (3%), and Quantum ESPRESSO matched VASP's PBEsol barriers to a mean of 0.01 eV (under 1%). Faces of nearly the same energy can have very different barriers, and the search can miss a lower one. Between HfO₂, Hf₀.₅Zr₀.₅O₂ and ZrO₂ on one electrode, beyond the usual shift between those films, 30% of the barriers differed by over 0.25 eV (14% of their mean), and the worst by 2.5 eV, which can reverse the change on switching. So such a difference may come from the face that was found, and not from the film or electrode."], "members": [{"member": "BaTiO₃", "note": "Its cell has 16 Å², with an electrode strained by up to 6%. It has doubts on the k-mesh and a barrier that electrons in the film probably pin. ", "r²SCAN+rVV10": 0.01, "PBEsol": -0.01, "LDA": -0.01, "RPBE": 0.0}, {"member": "PbTiO₃", "note": "Its cell has 15 Å², with an electrode strained by up to 8%. It has doubts on the k-mesh. ", "PBEsol": -0.08, "TASK": -0.05}, {"member": "PbZr₀.₅Ti₀.₅O₃", "note": "Its cell has 32 Å², with an electrode strained by up to 6%. Symmetry holds its faces, which may be at a saddle point. It has doubts on spin, carriers that may spill into the film in r²SCAN+rVV10 and a barrier that electrons in the film probably pin.", "r²SCAN+rVV10": 0.65, "PBEsol": 0.46, "RPBE": 0.45, "TASK": 0.81}]}, {"quantity": "the electron barrier at the top electrode, with the polarisation pointing away from it, with HSE06's band edges, in eV", "methods_and_checks": ["Each is a shorted, periodic stack at 0 K, relaxed in r²SCAN+rVV10 in VASP from one domain, with interfaces that the learned potential PET-MAD proposed. The other methods are single points on that structure. The electrodes are strained onto the film, by amounts and in cells that can differ between members. An alloy is one ordered arrangement. A stack with an electrode of pure Fe, Co or Ni has collinear spin, and any other has no spin, even if it's magnetic. A barrier is the distance from the Fermi level to the film's band edge, extrapolated to its outermost cations along the straight line of the electrostatic potential at its middle's atoms, whose slope is the field. In a polar (001) fluorite that line is fitted with a tail from each face, which falls to 31% a plane, so its field is the one that the middle would have without the faces' distortions. The values with HSE06's edges are r²SCAN+rVV10's, moved by HSE06's shift of the edge in the film's bulk, so for one bulk their changes are r²SCAN+rVV10's own. These ideal interfaces miss our marks against measured ones, which are rough, oxidised and full of defects. Our 52 barriers with HSE06's edges are a mean of 0.6 eV (28%) off, counting three that we couldn't calculate as wholly wrong, and their changes between electrodes 0.47 eV (94%), with 71% of signs right. In GaN the Fermi level always came out too near the valence band, by up to 1.2 eV. In our own tests, HSE06 in the whole stack differed from its edges alone by a mean of 0.15 eV, and by up to 0.7 (25%). An electrode twice as thick moved two stacks' barriers by up to 0.07 eV (3%), and Quantum ESPRESSO matched VASP's PBEsol barriers to a mean of 0.01 eV (under 1%). Faces of nearly the same energy can have very different barriers, and the search can miss a lower one. Between HfO₂, Hf₀.₅Zr₀.₅O₂ and ZrO₂ on one electrode, beyond the usual shift between those films, 30% of the barriers differed by over 0.25 eV (14% of their mean), and the worst by 2.5 eV, which can reverse the change on switching. So such a difference may come from the face that was found, and not from the film or electrode."]}, {"quantity": "the electron barrier at the top electrode, with the polarisation pointing away from it, in eV", "methods_and_checks": ["Each is a shorted, periodic stack at 0 K, relaxed in r²SCAN+rVV10 in VASP from one domain, with interfaces that the learned potential PET-MAD proposed. The other methods are single points on that structure. The electrodes are strained onto the film, by amounts and in cells that can differ between members. An alloy is one ordered arrangement. A stack with an electrode of pure Fe, Co or Ni has collinear spin, and any other has no spin, even if it's magnetic. A barrier is the distance from the Fermi level to the film's band edge, extrapolated to its outermost cations along the straight line of the electrostatic potential at its middle's atoms, whose slope is the field. In a polar (001) fluorite that line is fitted with a tail from each face, which falls to 31% a plane, so its field is the one that the middle would have without the faces' distortions. These ideal interfaces miss our marks against measured ones, which are rough, oxidised and full of defects. Our 52 barriers with HSE06's edges are a mean of 0.6 eV (28%) off, counting three that we couldn't calculate as wholly wrong, and their changes between electrodes 0.47 eV (94%), with 71% of signs right. In GaN the Fermi level always came out too near the valence band, by up to 1.2 eV. In our own tests, HSE06 in the whole stack differed from its edges alone by a mean of 0.15 eV, and by up to 0.7 (25%). An electrode twice as thick moved two stacks' barriers by up to 0.07 eV (3%), and Quantum ESPRESSO matched VASP's PBEsol barriers to a mean of 0.01 eV (under 1%). Faces of nearly the same energy can have very different barriers, and the search can miss a lower one. Between HfO₂, Hf₀.₅Zr₀.₅O₂ and ZrO₂ on one electrode, beyond the usual shift between those films, 30% of the barriers differed by over 0.25 eV (14% of their mean), and the worst by 2.5 eV, which can reverse the change on switching. So such a difference may come from the face that was found, and not from the film or electrode."], "members": [{"member": "BaTiO₃", "note": "Its cell has 16 Å², with an electrode strained by up to 6%. It has doubts on the k-mesh and a barrier that electrons in the film probably pin. ", "r²SCAN+rVV10": -0.48, "PBEsol": -0.51, "LDA": -0.51, "TASK": -0.47}, {"member": "PbTiO₃", "note": "Its cell has 15 Å², with an electrode strained by up to 8%. It has doubts on the k-mesh. ", "r²SCAN+rVV10": -0.1, "RPBE": -0.1}, {"member": "PbZr₀.₅Ti₀.₅O₃", "note": "Its cell has 32 Å², with an electrode strained by up to 6%. Symmetry holds its faces, which may be at a saddle point. It has doubts on spin, carriers that may spill into the film in r²SCAN+rVV10 and a barrier that electrons in the film probably pin.", "LDA": 0.0, "TASK": 0.01}]}, {"quantity": "the upward polarisation in the film's middle, as a share of the bulk's at the same strain, after relaxing from the upward state", "methods_and_checks": ["Each is a shorted, periodic stack at 0 K, relaxed in r²SCAN+rVV10 in VASP from one domain, with interfaces that the learned potential PET-MAD proposed. The other methods are single points on that structure. The electrodes are strained onto the film, by amounts and in cells that can differ between members. An alloy is one ordered arrangement. A stack with an electrode of pure Fe, Co or Ni has collinear spin, and any other has no spin, even if it's magnetic. The barriers' changes on switching also miss our mark. Eight are a mean of 0.7 eV (130%) from measured ones, which is worse than guessing no change. SrRuO₃'s screening length on BaTiO₃ is 2.1 and 3.4 times two measured ones. An electrode twice as thick moved two stacks' changes by 0.05 eV (14 and 10%). Faces of nearly the same energy can have very different barriers, and the search can miss a lower one. Between HfO₂, Hf₀.₅Zr₀.₅O₂ and ZrO₂ on one electrode, beyond the usual shift between those films, 30% of the barriers differed by over 0.25 eV (14% of their mean), and the worst by 2.5 eV, which can reverse the change on switching. So such a difference may come from the face that was found, and not from the film or electrode."], "members": [{"member": "BaTiO₃", "note": "Its cell has 16 Å², with an electrode strained by up to 6%. It has doubts on the k-mesh and a barrier that electrons in the film probably pin. ", "r²SCAN+rVV10": 1.07}, {"member": "KNbO₃", "note": "Its cell has 16 Å², with an electrode strained by up to 6%. Polarised upwards: Its polar displacements reverse part of the way across, and point inwards on both sides, so its polarisation and field are only means over two opposed domains. It has doubts on the k-mesh and a rough line-up. "}, {"member": "PbTiO₃", "note": "Its cell has 15 Å², with an electrode strained by up to 8%. It has doubts on the k-mesh. ", "r²SCAN+rVV10": 1.01}, {"member": "PbZr₀.₅Ti₀.₅O₃", "note": "Its cell has 32 Å², with an electrode strained by up to 6%. Symmetry holds its faces, which may be at a saddle point. It has doubts on spin, carriers that may spill into the film in r²SCAN+rVV10 and a barrier that electrons in the film probably pin.", "r²SCAN+rVV10": 1.05}]}, {"quantity": "the top electrode's electron barrier with the polarisation pointing away from it, less that with it pointing towards it, in eV", "methods_and_checks": ["Each is a shorted, periodic stack at 0 K, relaxed in r²SCAN+rVV10 in VASP from one domain, with interfaces that the learned potential PET-MAD proposed. The other methods are single points on that structure. The electrodes are strained onto the film, by amounts and in cells that can differ between members. An alloy is one ordered arrangement. A stack with an electrode of pure Fe, Co or Ni has collinear spin, and any other has no spin, even if it's magnetic. A barrier is the distance from the Fermi level to the film's band edge, extrapolated to its outermost cations along the straight line of the electrostatic potential at its middle's atoms, whose slope is the field. In a polar (001) fluorite that line is fitted with a tail from each face, which falls to 31% a plane, so its field is the one that the middle would have without the faces' distortions. A cubic electrode on a perovskite starts from one registry in both polarities, and otherwise each polarity has its own lowest interfaces. A change in their bonding can outweigh the imperfect screening, and reverse the sign. The barriers' changes on switching also miss our mark. Eight are a mean of 0.7 eV (130%) from measured ones, which is worse than guessing no change. SrRuO₃'s screening length on BaTiO₃ is 2.1 and 3.4 times two measured ones. An electrode twice as thick moved two stacks' changes by 0.05 eV (14 and 10%). Faces of nearly the same energy can have very different barriers, and the search can miss a lower one. Between HfO₂, Hf₀.₅Zr₀.₅O₂ and ZrO₂ on one electrode, beyond the usual shift between those films, 30% of the barriers differed by over 0.25 eV (14% of their mean), and the worst by 2.5 eV, which can reverse the change on switching. So such a difference may come from the face that was found, and not from the film or electrode."]}, {"quantity": "the top electrode's effective screening length, in Å", "methods_and_checks": ["Each is a shorted, periodic stack at 0 K, relaxed in r²SCAN+rVV10 in VASP from one domain, with interfaces that the learned potential PET-MAD proposed. The other methods are single points on that structure. The electrodes are strained onto the film, by amounts and in cells that can differ between members. An alloy is one ordered arrangement. A stack with an electrode of pure Fe, Co or Ni has collinear spin, and any other has no spin, even if it's magnetic. A barrier is the distance from the Fermi level to the film's band edge, extrapolated to its outermost cations along the straight line of the electrostatic potential at its middle's atoms, whose slope is the field. In a polar (001) fluorite that line is fitted with a tail from each face, which falls to 31% a plane, so its field is the one that the middle would have without the faces' distortions. The effective screening length is ε₀ times the barrier's change on switching, over the displacement field's. A cubic electrode on a perovskite starts from one registry in both polarities, and otherwise each polarity has its own lowest interfaces. A change in their bonding can outweigh the imperfect screening, and reverse the sign. The barriers' changes on switching also miss our mark. Eight are a mean of 0.7 eV (130%) from measured ones, which is worse than guessing no change. SrRuO₃'s screening length on BaTiO₃ is 2.1 and 3.4 times two measured ones. An electrode twice as thick moved two stacks' changes by 0.05 eV (14 and 10%). Faces of nearly the same energy can have very different barriers, and the search can miss a lower one. Between HfO₂, Hf₀.₅Zr₀.₅O₂ and ZrO₂ on one electrode, beyond the usual shift between those films, 30% of the barriers differed by over 0.25 eV (14% of their mean), and the worst by 2.5 eV, which can reverse the change on switching. So such a difference may come from the face that was found, and not from the film or electrode."]}, {"quantity": "the field along the polarisation, in MV/cm", "methods_and_checks": ["Each is a shorted, periodic stack at 0 K, relaxed in r²SCAN+rVV10 in VASP from one domain, with interfaces that the learned potential PET-MAD proposed. The other methods are single points on that structure. The electrodes are strained onto the film, by amounts and in cells that can differ between members. An alloy is one ordered arrangement. A stack with an electrode of pure Fe, Co or Ni has collinear spin, and any other has no spin, even if it's magnetic. A barrier is the distance from the Fermi level to the film's band edge, extrapolated to its outermost cations along the straight line of the electrostatic potential at its middle's atoms, whose slope is the field. In a polar (001) fluorite that line is fitted with a tail from each face, which falls to 31% a plane, so its field is the one that the middle would have without the faces' distortions. A cubic electrode on a perovskite starts from one registry in both polarities, and otherwise each polarity has its own lowest interfaces. A change in their bonding can outweigh the imperfect screening, and reverse the sign. The barriers' changes on switching also miss our mark. Eight are a mean of 0.7 eV (130%) from measured ones, which is worse than guessing no change. SrRuO₃'s screening length on BaTiO₃ is 2.1 and 3.4 times two measured ones. An electrode twice as thick moved two stacks' changes by 0.05 eV (14 and 10%). Faces of nearly the same energy can have very different barriers, and the search can miss a lower one. Between HfO₂, Hf₀.₅Zr₀.₅O₂ and ZrO₂ on one electrode, beyond the usual shift between those films, 30% of the barriers differed by over 0.25 eV (14% of their mean), and the worst by 2.5 eV, which can reverse the change on switching. So such a difference may come from the face that was found, and not from the film or electrode."]}]}